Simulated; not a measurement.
{"property": "binding energies and charge levels of a defect pair", "host": "silicon", "formula": "Si", "space_group": "Fd-3m", "defect": "Ge on a site of Si next to P on a site of Si", "symbol": "Ge_Si–P_Si", "method": "The defects' values and the gaps are calculated by DFT, and not measured. The main ones are the hybrid HSE06's, with r²SCAN's beside them where those were obtained. The program is the DFT code, a plane-wave PAW code, at 420 eV, with one mean-value k-point in each supercell. In every functional the cell is held at r²SCAN's lattice, and the host's sites and the distances between them are r²SCAN's. At each charge r²SCAN relaxed many starts in the small cell (sites, bonds made or broken, spins and random moves), and the best of those in the main cell. HSE06 then relaxed the best few at the charges that might be stable, with further starts where a carrier might settle on one atom. In the main cell the lowest states' energies add r²SCAN's change from that k-point to a 2×2×2 mesh. Charged cells have Kumagai and Oba's correction (Phys. Rev. B 89, 195205), by our own code, with the static permittivity. Band edges are the perfect crystal's in the same functional, a hybrid's from a coarse mesh plus r²SCAN's change to a fine one, and they aren't shifted to the measured gap. As a check of the size, r²SCAN's lowest structures were relaxed again in the large cell. There is no spin–orbit coupling, dispersion term or vibrational energy. Each run's spin is collinear and fixed. Open shells with no net spin were tried only on dangling bonds in a covalent crystal, or where some moments had turned over by themselves. Holes on separate anions were mostly tried only with parallel spins, so their net spin is undecided.", "known_error": "Against 60 measured levels of pairs, most of them in Si and none a deep one in an oxide, this method's HSE06 missed by 0.09 eV on average and by at most 0.42, so close levels or spins may be in the wrong order, and 14 of the 60 came out metastable or at or beyond a band's edge. Against 18 measured binding energies HSE06 missed by 0.21 eV on average and by at most 0.74, nearly always binding too strongly. Other functionals' values weren't checked against measurements. Levels in wide-gap oxides and nitrides are probably less sure, since they move with the share of exact exchange. The large cell moved about 95% of r²SCAN's levels and bindings by 0.09 eV or less, though it tends to move a layered host's further. Searching 61 defects again, with three times the random moves, found a lower state in HSE06 for 5 of them, by 0.2 to 0.5 eV, and at 7 of 183 stable charges.", "definitions": "The two parts are nearest neighbours of their kinds of site, and an interstitial lies beside its partner or on an atom beside it. A binding energy is the separate parts' energy less the pair's, so it's positive where they attract. At a fixed charge the parts share it in the cheapest way that their counted states allow, which may leave a hole (h⁺) or an electron (e⁻) to the crystal. At a given Fermi level each has its own stable charge, and electrons come and go at that level. A neutral defect is the lowest of its neutral state and its charged ones with their carriers given to the crystal, at the band's edge or self-trapped. Each charge has the lowest sites, shape and spin that were found for it, so a level may join states on unlike sites. Levels are thermodynamic. Stable charges, structures and unlabelled values are HSE06's. A level at or just beyond an edge is of a localised state, and may lie inside the real gap, above all where HSE06's is too narrow. Another functional's values are for the same charges, from its own valence band, and may lie outside its own gap. They're left out where no such state was obtained in it, or its lowest isn't counted. A state isn't counted if a carrier has over 30% of its weight spread on the far half of the atoms, so shallow, hydrogen-like levels are missing, and such a donor or acceptor shows as charged across the gap. Nor is one in which the host breaks down at an extreme charge, by joining its anions with more holes than the parts bring or by further atoms leaving their sites, though most that have a milder charge's shape do count, as do most pairs with v_O at +2. Such states weren't searched in full. A state's energy is its cell's less the perfect cell's, with its electrons exchanged at the valence band's top and no reservoir for its atoms. Its nearest atoms are in Å from its middle. An atom's moment is the spin in its share of the cell, which can be a neighbour's dangling bond's. A small v is a vacancy.", "notes_with_values_in_HSE06_unless_they_name_another_method": [], "band_gap_eV": {"HSE06": 1.14, "r2SCAN": 0.77}, "binding_energies": {"at_fixed_charge": [{"reaction": "Ge_Si(0) + P_Si(+1) → Ge_Si–P_Si(+1)", "binding_eV": {"HSE06": 0.0, "r2SCAN": -0.01, "r2SCAN_in_the_large_cell": -0.01}}], "by_fermi_level_in_HSE06": [{"fermi_level": "the valence band's top", "reaction": "Ge_Si(0) + P_Si(+1) → Ge_Si–P_Si(+1)", "binding_eV": {"HSE06": 0.0}}, {"fermi_level": "mid-gap", "reaction": "Ge_Si(0) + P_Si(+1) → Ge_Si–P_Si(+1)", "binding_eV": {"HSE06": 0.0}}, {"fermi_level": "the conduction band's bottom", "reaction": "Ge_Si(0) + P_Si(+1) → Ge_Si–P_Si(+1)", "binding_eV": {"HSE06": 0.0}}], "between_neutral_defects_in_HSE06": {"binding_eV": {"HSE06": 0.0}, "with_their_carriers_in_the_crystal": ["Ge_Si–P_Si(+1)", "P_Si(+1)"]}, "further_apart_in_r2SCAN": {"charge": 1, "about": "Some pairings beyond nearest neighbours, on the nearest pair's kinds of site, each relaxed once at its spin, with no search. A negative energy means that it's bound more strongly.", "pairings": [{"sites_apart_Å": 3.85, "energy_above_the_nearest_pair_eV": {"r2SCAN": -0.02}}, {"sites_apart_Å": 4.52, "energy_above_the_nearest_pair_eV": {"r2SCAN": -0.01}}, {"sites_apart_Å": 5.45, "energy_above_the_nearest_pair_eV": {"r2SCAN": -0.01}}]}}, "stable_charges_in_HSE06": [1], "charge_transition_levels": [], "parts_alone": {"Ge_Si": {"stable_charges_in_HSE06": [0], "charge_transition_levels": []}, "P_Si": {"stable_charges_in_HSE06": [1], "charge_transition_levels": []}}, "states": [{"method": "HSE06, with r²SCAN's change to the finer mesh in its energy", "charge": 1, "stable_for_fermi_levels_eV": [0.0, 1.14], "net_spin_μB": 0, "structure": "One Ge lies on a 4-fold site of Si, with 3 Si at 2.40 Å and 1 P at 2.41 Å. One P lies on a 4-fold site of Si, with 3 Si at 2.34 Å and 1 Ge at 2.41 Å. Those two atoms are 2.41 Å apart.", "energy_eV": {"HSE06": -3780.017}, "of_which_Kumagai_Oba_correction_eV": 0.122, "nearest_atoms": ["Ge -0.70 0.69 0.70", "P 0.70 -0.69 -0.70", "Si 2.03 -2.03 0.67", "Si -0.67 -2.03 -2.03", "Si 2.04 0.67 -2.04", "Si -2.07 2.07 -0.72", "Si 0.72 2.07 2.07", "Si -2.07 -0.72 2.07"]}], "search": {"charges_tried": [-1, 0, 1, 2, 3], "r2SCAN_relaxations_in_the_small_cell": 196, "r2SCAN_relaxations_in_the_main_cell": 5, "HSE06_relaxations": 1}, "host_crystal": {"lattice": "relaxed in r²SCAN", "primitive_cell_Å": ["0.0000 2.7221 -2.7221", "-2.7221 -2.7221 0.0000", "0.0000 2.7221 2.7221"], "atoms_Å": ["Si -2.0415 0.6805 -2.0416", "Si -0.6805 2.0416 2.0416"], "static_permittivity_in_r2SCAN_xx_yy_zz": [11.7, 11.7, 11.7], "supercells": {"small": {"atoms": 64, "nearest_image_Å": 10.9}, "main": {"atoms": 216, "nearest_image_Å": 16.3, "matrix": [[-3, -6, -3], [-3, 0, 3], [-3, 0, -3]], "k_point": [0.23, -0.23, -0.25]}, "large": {"atoms": 512, "nearest_image_Å": 21.8}}}, "run_times": ["search of many r²SCAN relaxations, four at a time, in the small cell, 8 runs (64 atoms): 183 to 789 s each on 16 vCPUs (AMD EPYC).", "r²SCAN relaxation, in the main cell, 9 runs: 68 to 244 s each on 8 vCPUs (AMD EPYC).", "HSE06 band edges, in the primitive cell (2 atoms): 7 s on 32 vCPUs (AMD EPYC).", "r²SCAN band edges, in the primitive cell, 2 runs (2 atoms): 6 to 14 s each on 32 vCPUs (AMD EPYC).", "HSE06 relaxation, in the main cell, 2 runs: 7 to 9 s each on one H100.", "r²SCAN single point, in the main cell on 2×2×2 k-points, 6 runs: 87 to 124 s each on 16 vCPUs (AMD EPYC).", "r²SCAN single point, in the main cell: 64 s on 8 vCPUs (AMD EPYC).", "r²SCAN relaxation, in the large cell: 113 s on 32 vCPUs (AMD EPYC).", "r²SCAN relaxation, in the large cell: 9 s on one H100."]}